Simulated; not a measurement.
{"formula": "La3InTe6", "space_group": "Cmc2_1", "property": "surface energy and band edges", "of": {"face": "(1 1 1)", "terminations": ["half a plane of Te, with La at 0.83 Å beneath it as cut", "half a plane of Te, with In at 0.08 Å beneath it as cut"]}, "method": {"name": "r²SCAN+rVV10 on a slab", "program": "dft"}, "notes": ["The cut leaves half of one plane on each side, and a face that ends in a whole plane can have very different values.", "The cut breaks 6.5 La–Te (3.15 to 3.41 Å) and 2.0 In–Te (2.77 to 2.85 Å) bonds per nm², for the two new faces together.", "The slab's two sides differ, so its energy and stress are their means, and any pair of numbers is in the order of the terminations.", "The slab is bare and stoichiometric. A learned potential (PET-OMat) chose its cut.", "The values leave out spin–orbit coupling.", "The remaining notes are on the crystal's structure and ground state.", "Without spin–orbit coupling, a narrow gap in r²SCAN+rVV10 of a compound of Sb, Te, Hg or Tl can be too wide as well as too narrow.", "With spin–orbit coupling a gap in r²SCAN+rVV10 is usually too narrow, so it needn't be nearer the real one than the gap without."], "caution": "Some of these results are doubtful; see the notes after them.", "structure": {"cell": {"a": 12.537, "b": 15.445, "c": 7.562}, "sites": [["La", "4a", 0, 0.0958, 0], ["La", "8b", 0.1821, 0.4036, 0.1065], ["In", "4a", 0, 0.2958, 0.6412], ["Te", "4a", 0, 0.2768, 0.2763], ["Te", "4a", 0, 0.4641, 0.7958], ["Te", "8b", 0.1628, 0.0369, 0.3014], ["Te", "8b", 0.1744, 0.2316, 0.8321]], "relaxed_in": "r²SCAN+rVV10", "starting_structure": "a calculated one from the Alexandria database", "slab": {"atoms": 120, "thickness_A": 17.9, "surface_cell": {"a": 12.49, "b": 19.89, "gamma": 99.4}}}, "values": {"mean_surface_energy_J_per_m2": null, "ionisation_energy_eV": null, "electron_affinity_eV": null}, "ground_state": {"method": "r²SCAN+rVV10", "program": "dft", "energy_above_hull_meV_per_atom": 40, "magnetic_order": "none"}, "notes_on_the_results": {"notes": ["As cut, the slab has an electric field inside, from a polar cut or from charge that passes between its sides, and it wasn't relaxed. Another termination of this face needn't have one. Such a field tilts a slab's levels, and makes its energy depend on its thickness. So its figures are unreliable, and none is given as a value.", "The remaining notes are on the crystal's structure and ground state.", "The ground state's band edges weren't searched for again with spin–orbit coupling, so its gap with that may be too wide."], "on_the_method": {"known_error": "None applies, since it gives no value."}}, "run_times": {"this_property": ["The learned potential PET-OMat, first guess at the structure, which DFT may not use (20 atoms): 10 s on 4 vCPUs (AMD EPYC).", "The learned potential PET-OMat, screening and relaxations of candidate slabs, 4 runs (at most 128 atoms): from 98 s (1 face) to 10 min (13 faces) on 16 vCPUs, summing to 16 min.", "r²SCAN+rVV10 relaxation in a fixed cell, 2 runs (40 atoms, 6 k-points, cell with vacuum): 2.5 min (5 steps) and 3.1 min (6 steps) on 4 vCPUs (Intel Xeon 6975P-C).", "r²SCAN+rVV10 relaxation in a fixed cell, 6 runs (cell with vacuum): from 29 s (40 atoms, 6 k-points, 5 steps) to 3.3 min (60 atoms, 9 k-points, 5 steps) on 16 vCPUs, summing to 9.0 min.", "r²SCAN+rVV10 single point, 8 runs: from 23 s (20 atoms, 3×3×3 k-mesh) to 3.0 min (40 atoms, 9 k-points, cell with vacuum) on 4 vCPUs (Intel Xeon), summing to 13 min.", "r²SCAN+rVV10 single point, 19 runs: from 12 s (40 atoms, 4 k-points, cell with vacuum) to 9.4 min (120 atoms, 4 k-points, cell with vacuum) on 16 vCPUs, summing to 48 min.", "r²SCAN+rVV10 single point, 3 runs (cell with vacuum): from 7.7 min (120 atoms, 15 k-points) to 25 min (200 atoms, 9 k-points) on 32 vCPUs (Intel Xeon), summing to 45 min.", "r²SCAN+rVV10 single point with band energies, 5 runs: from 24 s (20 atoms, 36 k-points, bands at 1 k-point) to 5.3 min (60 atoms, 9 k-points, bands at 14 k-points, cell with vacuum) on 16 vCPUs, summing to 13 min.", "r²SCAN+rVV10 single point with band energies (20 atoms, 3×3×3 k-mesh, bands at 1 k-point): 79 s on 4 vCPUs (Intel Xeon).", "HSE06 single point with band energies (20 atoms, 16 k-points, bands at 5 k-points): 45 s on 32 vCPUs (AMD EPYC).", "HSE06 single point, 4 runs (40 atoms, cell with vacuum): from 92 s (2 k-points) to 2.8 min (6 k-points) on 16 vCPUs, summing to 8.2 min.", "Together these used 51 vCPU-hours.", "These runs were for 7 cuts of its faces together."]}}